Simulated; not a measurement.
{"material": "amorphous SiO₂/largely crystalline HfO₂ with an oxide layer of 50% Be and 50% Ho, at 10.9×10¹⁴ cations/cm²", "family": "thinner and thicker dipole layers between amorphous silica and largely crystalline hafnia", "design": {"dopant": "Ho", "codopant": "Be", "share": 50, "cations": 12}, "added_cations_1e14_per_cm2": {"Be": 5.44, "Ho": 5.44}, "method": "Learned potentials made this structure. NEP89 quenched the two films, and PET-MAD relaxed them, and then, with every mass set to 25 u, melted the middle of the stack at 5000 K, held it at 3200 K for 4.5 ps, cooled it to 1400 K in 9 ps and then to 100 K, and relaxed it. r²SCAN in our DFT code at 500 eV (PAW, Γ point, dipole correction) then relaxed it for up to 12 steps, towards 0.12 eV/Å. Atoms tagged 0 stayed where the potentials put them, and those tagged 2 moved as one body. The undoped stacks' and crystalline oxides' values were calculated beforehand in our DFT code, with the same PAW files. A threshold shift is the vacuum step of a blank, which is the same stack with a layer of HfO₂, less this stack's. The learned potential is poor for open 4f shells, so it melted Y in place of Ho, and only the DFT relaxation tells the two apart. There Ho is trivalent, with its 4f electrons held in the core, so their levels are left out of the gap. The blank's layer has as many cations as this one. What HSE06 adds to the blank is taken from a blank with eight. No cell was tested for whether bonds still join the silica to the hafnia.", "check_against_measurements": "At this dose the method failed its check. With La, Al and Y, mean shifts from the blank were 0.37 V off, where predicting no shift gives 0.29, though the three came out in the measured order. From the stack with no layer, which wasn't the check's zero, they were 0.20 V off. The measured values were interpolated or scaled from other doses, and the other elements and quantities are unchecked at this one. No measured shift was compared for Be. No measured shift was compared for Ho.", "limits": "There is no silicon channel, gate metal or fixed charge, and the layer was put at the interface by hand. The potentials have no explicit long-range electrostatics. PET-MAD's energies favour large dipoles more than r²SCAN's do, so it probably exaggerates differences between layers. The slab's free faces can set its gap. The melt's height is fixed by an assumed volume for each oxide, which the added thickness mostly repeats.", "note": "This is one small glass. Its step scatters from glass to glass by 0.6 to 1.2 V, depending on the layer, so only the mean of many is a prediction. A state's shares are as our DFT code divides it among the atoms, and another division would give other shares.", "caution": "Some of these results are doubtful; see the notes after them.", "zero_of_the_shifts": "The blank only adds HfO₂ to HfO₂, which should shift nothing, yet its vacuum step lies 0.41 ± 0.05 V from that of the stack with no layer, for an unknown cause. So the zero of these shifts is unsure by about that much, and those from the blank were mostly more negative than the measured ones. This layer's mean shift is negative from the blank and positive from the stack with no layer, so the calculation doesn't show which way it moves a threshold.", "threshold_shift_of_all_cells_V": {"mean": -0.375, "standard_error": 0.075, "cells": 128, "mean_from_the_stack_with_no_layer": 0.035}, "r2SCAN": {"vacuum_step_hafnia_less_silica_eV": -1.158, "slab_gap_eV": 4.418, "highest_filled_state_shares": {"O": 0.94, "Si": 0.0, "Hf": 0.01, "Be": 0.02, "Ho": 0.02}, "lowest_empty_state_shares": {"O": 0.39, "Si": 0.0, "Hf": 0.61, "Be": 0.0, "Ho": 0.0}, "threshold_shift_V": -0.311, "largest_force_left_eV_per_angstrom": 0.117, "dopants": {"Be": {"effective_coordination_number": 3.23, "oxygen_bond_angstrom": 1.598, "share_of_its_oxygens_on_Si": 0.4, "share_of_its_oxygens_on_Hf": 0.53}, "Ho": {"effective_coordination_number": 5.82, "oxygen_bond_angstrom": 2.274, "share_of_its_oxygens_on_Si": 0.22, "share_of_its_oxygens_on_Hf": 0.78}}, "Si_O_Si_bridges": 43, "oxygens_on_one_Si": 10, "O_O_bonds": 0}, "structure_from_the_learned_potentials": {"cell_angstrom": [10.5, 10.5, 30.0], "elements": "O O Si O O O O O O O Si O O O Si Si O O Si Si O O Si Si O O Si O Si Si O Si Si Si Si Si O Si Si O Si O Si O O O O O Si O O O O O O Si O O O O O O O Si O O Si O O O O O O Hf Hf Hf O O O Hf O O O O O Hf O O O Hf Hf Hf O O O Hf O O O O O Hf O O O O O O O Hf O O O O Hf O Hf O O Hf Hf O O O Hf O O O O O Hf O Hf Hf Hf Hf O Hf O O O Hf O Hf O Be Be Be O Be O O O Ho O O Be O O Ho O Ho O Ho Ho Be Ho O O O O", "tags": "101000101101001011110110100000111000111111111010111100001000001000010111221122212111221111121222212112122121221211111212211122222221111211122221111111111111111111111111111", "positions_angstrom": [[8.192, 8.595, 10.36], [10.096, 2.97, 6.398], [1.253, 10.057, 11.621], [10.276, 7.886, 8.521], [8.275, 9.634, 7.877], [0.673, 5.413, 7.639], [8.371, 4.929, 10.856], [6.567, 9.819, 5.732], [1.248, 6.249, 10.056], [10.213, 3.4, 11.996], [7.968, 6.648, 6.746], [0.611, 7.388, 16.885], [10.433, 0.871, 7.942], [6.603, 4.826, 8.739], [9.009, 4.493, 12.312], [10.237, 1.318, 6.387], [4.936, 0.299, 13.348], [7.107, 0.291, 14.852], [7.32, 1.588, 11.173], [2.424, 5.601, 10.973], [8.426, 7.992, 5.891], [3.735, 1.842, 11.433], [4.767, 1.768, 12.709], [3.906, 7.888, 8.297], [3.566, 6.75, 11.242], [9.047, 0.356, 5.763], [1.273, 0.52, 8.773], [5.052, 3.951, 6.917], [8.095, 9.594, 6.265], [8.754, 8.41, 8.829], [5.939, 2.699, 15.638], [3.918, 8.331, 11.169], [3.204, 2.603, 10.102], [2.573, 0.771, 6.233], [4.541, 2.48, 7.368], [5.128, 10.182, 6.398], [2.732, 9.25, 11.966], [10.223, 1.894, 12.525], [6.963, 9.201, 11.264], [9.844, 5.658, 13.116], [4.771, 3.715, 15.069], [5.516, 8.46, 11.501], [0.908, 5.497, 13.68], [2.96, 4.202, 10.351], [1.886, 5.299, 12.439], [2.347, 10.496, 7.669], [6.742, 0.179, 10.635], [4.578, 6.407, 8.148], [8.003, 4.086, 9.492], [8.773, 1.183, 11.975], [8.013, 3.867, 13.365], [7.571, 2.59, 9.946], [7.896, 7.128, 8.316], [5.435, 1.147, 7.08], [3.135, 2.264, 6.572], [9.962, 4.317, 7.36], [9.978, 1.568, 14.12], [4.354, 2.448, 8.974], [2.32, 7.533, 8.058], [6.473, 6.124, 6.389], [8.878, 5.3, 6.636], [1.109, 0.936, 5.552], [3.889, 8.773, 9.635], [0.96, 6.769, 8.533], [9.624, 3.639, 8.807], [4.681, 8.892, 7.283], [5.628, 5.337, 7.54], [1.882, 1.871, 9.48], [3.78, 10.468, 5.474], [0.24, 9.443, 12.706], [1.277, 4.324, 14.725], [1.015, 9.972, 10.008], [5.727, 5.658, 22.516], [6.982, 2.156, 24.097], [8.787, 10.365, 13.95], [5.52, 1.996, 20.294], [8.45, 5.66, 22.702], [5.728, 2.156, 22.515], [5.69, 0.407, 24.472], [10.309, 9.286, 17.2], [5.688, 7.413, 24.471], [1.206, 0.048, 16.113], [1.874, 3.981, 20.018], [9.776, 9.065, 15.081], [0.435, 3.908, 24.464], [9.567, 7.408, 22.99], [3.242, 8.531, 16.069], [6.727, 7.793, 19.811], [9.83, 3.968, 20.858], [9.374, 7.033, 15.358], [8.484, 7.238, 19.121], [6.984, 9.155, 24.097], [4.42, 0.429, 20.977], [3.203, 2.159, 22.711], [5.731, 9.153, 22.514], [9.565, 3.908, 22.989], [0.436, 0.408, 24.464], [6.442, 0.191, 19.558], [8.452, 9.157, 22.703], [9.866, 0.478, 20.9], [7.387, 2.601, 19.812], [4.314, 7.411, 23.002], [3.567, 3.903, 16.155], [8.132, 7.406, 24.52], [2.877, 3.908, 24.524], [4.443, 7.354, 20.927], [5.689, 3.91, 24.472], [1.776, 5.169, 17.307], [8.13, 3.908, 24.516], [1.727, 9.157, 24.097], [1.661, 7.362, 20.053], [0.435, 7.408, 24.464], [5.554, 8.383, 14.716], [7.435, 9.324, 12.823], [5.493, 5.794, 20.224], [9.541, 9.116, 19.161], [0.8, 2.176, 20.439], [0.478, 5.652, 22.508], [9.996, 5.63, 18.72], [1.728, 5.656, 24.096], [6.984, 5.658, 24.097], [9.651, 7.175, 20.853], [4.087, 9.068, 18.712], [1.846, 0.533, 20.256], [9.566, 0.409, 22.991], [3.2, 9.161, 22.711], [2.876, 0.409, 24.526], [3.201, 5.66, 22.71], [0.475, 2.156, 22.509], [8.132, 0.407, 24.519], [4.316, 0.409, 23.002], [1.462, 9.379, 18.392], [8.672, 3.879, 19.002], [0.765, 9.321, 20.332], [5.268, 9.183, 20.25], [4.317, 3.911, 23.0], [4.804, 3.939, 20.796], [3.133, 3.804, 18.367], [7.555, 6.564, 14.83], [0.477, 9.153, 22.509], [8.448, 2.157, 22.703], [1.729, 2.158, 24.096], [2.875, 7.408, 24.524], [0.648, 5.69, 20.453], [1.901, 2.322, 17.668], [6.06, 9.75, 13.928], [2.167, 4.54, 15.93], [5.916, 1.072, 15.623], [8.517, 3.256, 17.13], [6.044, 6.857, 14.773], [10.064, 2.276, 18.895], [5.482, 5.196, 14.922], [7.333, 5.416, 19.273], [2.741, 7.441, 17.982], [0.948, 6.961, 14.364], [9.177, 0.442, 17.119], [4.621, 9.153, 15.736], [1.076, 1.168, 11.994], [4.247, 2.966, 13.715], [0.0, 2.068, 16.572], [4.809, 0.15, 16.191], [3.096, 0.356, 17.66], [4.354, 2.224, 18.675], [1.68, 8.984, 14.586], [7.629, 4.319, 15.394], [0.286, 5.8, 17.233], [8.461, 0.656, 19.182], [6.247, 2.227, 12.169], [4.193, 5.627, 18.689], [8.621, 7.787, 17.169], [9.707, 5.289, 16.123]]}, "structure_after_r2SCAN": {"cell_angstrom": [10.5, 10.5, 30.0], "elements": "O O Si O O O O O O O Si O O O Si Si O O Si Si O O Si Si O O Si O Si Si O Si Si Si Si Si O Si Si O Si O Si O O O O O Si O O O O O O Si O O O O O O O Si O O Si O O O O O O Hf Hf Hf O O O Hf O O O O O Hf O O O Hf Hf Hf O O O Hf O O O O O Hf O O O O O O O Hf O O O O Hf O Hf O O Hf Hf O O O Hf O O O O O Hf O Hf Hf Hf Hf O Hf O O O Hf O Hf O Be Be Be O Be O O O Ho O O Be O O Ho O Ho O Ho Ho Be Ho O O O O", "tags": "101000101101001011110110100000111000111111111010111100001000001000010111221122212111221111121222212112122121221211111212211122222221111211122221111111111111111111111111111", "positions_angstrom": [[8.225, 8.594, 10.378], [10.096, 2.97, 6.398], [1.319, 9.92, 11.529], [10.276, 7.886, 8.521], [8.275, 9.634, 7.877], [0.673, 5.413, 7.639], [8.312, 4.854, 10.814], [6.567, 9.819, 5.732], [1.244, 6.259, 10.059], [10.181, 3.29, 11.892], [7.968, 6.648, 6.746], [0.405, 7.361, 16.681], [10.433, 0.871, 7.942], [6.603, 4.826, 8.739], [8.972, 4.369, 12.222], [10.237, 1.318, 6.387], [4.832, 0.311, 13.225], [6.753, 0.319, 14.883], [7.241, 1.541, 11.081], [2.417, 5.587, 10.958], [8.426, 7.992, 5.891], [3.602, 1.821, 11.365], [4.669, 1.771, 12.593], [3.906, 7.888, 8.297], [3.559, 6.72, 11.271], [9.047, 0.356, 5.763], [1.273, 0.52, 8.773], [5.052, 3.951, 6.917], [8.095, 9.594, 6.265], [8.754, 8.41, 8.829], [5.72, 2.72, 15.547], [3.996, 8.285, 11.18], [3.157, 2.624, 10.044], [2.573, 0.771, 6.233], [4.541, 2.48, 7.368], [5.128, 10.182, 6.398], [2.852, 9.257, 11.922], [10.13, 1.774, 12.415], [7.006, 9.187, 11.317], [9.78, 5.567, 12.997], [4.58, 3.737, 14.945], [5.591, 8.365, 11.526], [0.828, 5.359, 13.589], [2.961, 4.227, 10.268], [1.861, 5.164, 12.394], [2.347, 10.496, 7.669], [6.676, 0.11, 10.597], [4.578, 6.407, 8.148], [7.977, 4.032, 9.445], [8.664, 1.153, 11.904], [7.989, 3.712, 13.273], [7.534, 2.519, 9.833], [7.896, 7.128, 8.316], [5.435, 1.147, 7.08], [3.135, 2.264, 6.572], [9.962, 4.317, 7.36], [9.895, 1.561, 14.031], [4.354, 2.448, 8.974], [2.32, 7.533, 8.058], [6.473, 6.124, 6.389], [8.878, 5.3, 6.636], [1.109, 0.936, 5.552], [3.965, 8.728, 9.648], [0.96, 6.769, 8.533], [9.624, 3.639, 8.807], [4.681, 8.892, 7.283], [5.628, 5.337, 7.54], [1.826, 1.91, 9.434], [3.78, 10.468, 5.474], [0.38, 9.081, 12.468], [1.083, 4.149, 14.643], [1.096, 9.907, 9.926], [5.405, 5.638, 22.136], [6.66, 2.136, 23.717], [8.551, 10.528, 14.275], [5.312, 1.941, 19.947], [8.128, 5.64, 22.322], [5.406, 2.137, 22.135], [5.368, 0.387, 24.092], [10.18, 9.24, 16.87], [5.366, 7.393, 24.091], [1.085, 0.048, 15.886], [1.617, 3.97, 19.816], [9.721, 8.966, 14.782], [0.113, 3.889, 24.084], [9.244, 7.388, 22.61], [3.06, 8.394, 15.837], [6.47, 7.712, 19.478], [9.532, 3.923, 20.471], [9.194, 6.976, 14.998], [8.228, 7.214, 18.726], [6.662, 9.135, 23.717], [4.156, 0.4, 20.591], [2.88, 2.139, 22.331], [5.408, 9.134, 22.134], [9.242, 3.888, 22.609], [0.114, 0.388, 24.084], [6.258, 0.14, 19.257], [8.13, 9.138, 22.323], [9.511, 0.467, 20.492], [7.154, 2.549, 19.413], [3.992, 7.391, 22.622], [3.376, 3.892, 16.027], [7.809, 7.387, 24.14], [2.554, 3.889, 24.144], [4.171, 7.333, 20.557], [5.366, 3.891, 24.092], [1.54, 5.142, 17.162], [7.807, 3.888, 24.136], [1.405, 9.137, 23.717], [1.381, 7.331, 19.759], [0.112, 7.388, 24.084], [5.399, 8.383, 14.59], [7.405, 9.419, 12.889], [5.273, 5.81, 19.866], [9.253, 9.144, 18.735], [0.521, 2.136, 20.061], [0.156, 5.632, 22.128], [9.716, 5.617, 18.405], [1.406, 5.636, 23.716], [6.661, 5.638, 23.717], [9.365, 7.218, 20.474], [3.871, 9.048, 18.387], [1.538, 0.48, 20.025], [9.243, 0.389, 22.611], [2.878, 9.141, 22.331], [2.554, 0.389, 24.146], [2.878, 5.64, 22.33], [0.153, 2.136, 22.129], [7.809, 0.387, 24.139], [3.994, 0.389, 22.622], [1.249, 9.353, 18.137], [8.429, 3.845, 18.644], [0.422, 9.287, 20.006], [5.041, 9.154, 19.914], [3.994, 3.891, 22.62], [4.48, 3.909, 20.332], [2.992, 3.792, 18.257], [7.383, 6.51, 14.452], [0.155, 9.134, 22.129], [8.126, 2.138, 22.323], [1.407, 2.138, 23.716], [2.552, 7.389, 24.144], [0.392, 5.663, 20.103], [1.681, 2.333, 17.575], [5.917, 9.776, 13.855], [1.973, 4.488, 15.832], [5.562, 1.105, 15.522], [8.357, 3.17, 16.781], [5.881, 6.862, 14.55], [9.806, 2.18, 18.49], [5.289, 5.212, 14.78], [7.08, 5.375, 18.844], [2.524, 7.414, 17.73], [0.912, 6.808, 14.275], [8.958, 0.39, 16.439], [4.393, 9.11, 15.571], [0.973, 0.991, 11.969], [4.125, 2.98, 13.577], [-0.077, 2.127, 16.259], [4.461, 0.138, 16.005], [2.832, 0.349, 17.458], [4.159, 2.151, 18.341], [1.54, 8.875, 14.353], [7.426, 4.318, 15.181], [0.063, 5.785, 16.982], [8.198, 0.647, 18.656], [6.137, 2.228, 12.021], [3.982, 5.658, 18.353], [8.383, 7.76, 16.783], [9.49, 5.28, 15.868]]}, "notes_on_the_results": {"known_limit": "Where our DFT code holds a lanthanide's 4f shell in the core, it uses pslibrary's PAW files with an added f projector. That projector was set by agreement with VASP, so a repeat in VASP isn't wholly independent. "}, "run_times": ["melt and quench of 2 cells with the learned potential PET-MAD, 64 runs (171 atoms): 2,297 to 5,352 s each on 4 vCPUs (AMD EPYC, Intel Xeon).", "r²SCAN relaxation in our DFT code, 128 runs (171 atoms): 134 to 730 s each on 16 vCPUs (AMD EPYC, Intel Xeon).", "HSE06 single point in our DFT code, 4 runs (171 atoms): 404 to 484 s each on 16 vCPUs (AMD EPYC)."]}